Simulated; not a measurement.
{"formula": "RhGeSbO6", "space_group": "P-31c", "property": "elastic stiffness", "method": {"name": "r²SCAN, from the stresses under strains of about 1% with the atoms relaxed, at 0 K", "program": "dft", "known_error": "In our tests of r²SCAN on semiconductors and insulators without moments, the bulk modulus was typically 6% from the measured one (167 crystals), and the shear modulus 4%, mostly too high (57)."}, "notes": ["The constants are the independent ones, in Voigt's notation, with x along a and y in the plane of a and b.", "The first three moduli are a polycrystal's, as Hill's means of Reuss's and Voigt's bounds, and they give the sound speeds and the Debye temperature. The hydrostatic bulk modulus is a single crystal's, in the limit of zero pressure. The minimum conductivity is Cahill's estimate of what vibrations alone would carry in the same solid fully disordered, at high temperature, and isn't the crystal's.", "An elastically stable crystal can still have unstable vibrations.", "The values leave out spin–orbit coupling.", "The remaining notes are on the crystal's structure and ground state.", "In our tests on compounds of Rh, Ir, Pd, Pt or Au with oxygen or a halogen, the gap in r²SCAN was typically 30 to 50% narrower than HSE06's, which may itself be too wide."], "structure": {"cell": {"a": 5.024, "c": 8.596}, "sites": [["Rh", "2b", 0, 0, 0], ["Ge", "2c", "1/3", "2/3", 0.25], ["Sb", "2d", "2/3", "1/3", 0.25], ["O", "12i", 0.0133, 0.3553, 0.1297]], "relaxed_in": "r²SCAN", "starting_structure": "a calculated one from the Alexandria database"}, "values": {"bulk_modulus_GPa": 215, "shear_modulus_GPa": 119, "young_modulus_GPa": 302, "poisson_ratio": 0.27, "elastically_stable": true, "elastic_constants_GPa": {"C11": 421, "C12": 172, "C13": 138, "C33": 262, "C44": 137, "C15": 26.8}, "density_g_per_cm3": 6.95, "hydrostatic_bulk_modulus_GPa": 208, "bulk_modulus_bounds_GPa": [208, 222], "shear_modulus_bounds_GPa": [115, 123], "universal_anisotropy_index": 0.43, "bulk_over_shear_modulus": 1.8, "young_moduli_along_x_y_z_GPa": [310, 310, 197], "linear_compressibilities_along_x_y_z_per_TPa": [1.06, 1.06, 2.7], "longitudinal_sound_speed_km_per_s": 7.33, "transverse_sound_speed_km_per_s": 4.14, "mean_sound_speed_km_per_s": 4.61, "debye_temperature_K": 627, "minimum_lattice_thermal_conductivity_W_per_m_K": 1.8}, "ground_state": {"method": "r²SCAN", "program": "dft", "energy_above_hull_meV_per_atom": 93, "magnetic_order": "none"}, "run_times": {"this_property": ["r²SCAN relaxation in a fixed cell for the elastic constants, 4 runs (18 atoms, 144 k-points): from 14 s (4 steps) to 25 s (5 steps) on 16 vCPUs (Intel Xeon), summing to 78 s."]}}